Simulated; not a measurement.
{"formula": "CrMnPt2", "space_group": "Pmmm", "property": "magnetic moments under pressure", "method": {"name": "r²SCAN, from cells of slightly less and more volume with the shape and atoms relaxed, at 0 K", "program": "dft", "known_error": "In our tests of r²SCAN on three strongly magnetic metals, the net moment's fall with pressure was within 12% of the measured one in two of them, but three times too small in YFe₂, and in 29 crystals whose d ln m/d ln V was 1 or more, another meta-GGA found no magnetic order in half, and typically differed by a factor of two in the rest."}, "notes": ["r²SCAN can give V, Cr or Mn moments that are too large, or that the real metal lacks, and may then make it far too soft. In one test, on ten metals in which a third or more of the atoms were of those elements and had at least 1 μB, three bulk moduli were 24 to 43% below the measured ones, and the rest within 18%.", "The values leave out spin–orbit coupling.", "The remaining notes are on the crystal's structure and ground state.", "r²SCAN puts the magnetic metals Cr, Fe and Co too low in energy beside many of their compounds, so one that has been made can seem unstable, most of all where that element is among its competing phases.", "r²SCAN can give a metal moments that are too large, or that the real one lacks, and can choose the wrong order."], "structure": {"cell": {"a": 2.776, "b": 3.765, "c": 5.547}, "sites": [["Cr", "1a", 0, 0, 0], ["Mn", "1c", 0, 0, 0.5], ["Pt", "2t", 0.5, 0.5, 0.2506]], "relaxed_in": "r²SCAN", "starting_structure": "a calculated one from the Alexandria database"}, "values": {"log_moment_slope_with_log_volume": 0.65, "hydrostatic_bulk_modulus_GPa": 185}, "ground_state": {"method": "r²SCAN", "program": "dft", "energy_above_hull_meV_per_atom": 30, "magnetic_order": "antiferromagnetic"}, "notes_on_the_results": {"notes": ["With 2% less and more volume (steps of 0.02 in ln V), and the shape and atoms relaxed, in the same magnetic order, the pressure changes by +3.89 and −3.50 GPa, which is a bulk modulus of 185 GPa. Each 1% of volume changes a by 0.37%, b by 0.27% and c by 0.36%.", "The integral of the spin density's size, which is 1.94 μB per atom, changes by −1.31% when squeezed and by +1.28% when stretched, so d ln m/d ln V is 0.65.", "The remaining notes are on the crystal's structure and ground state.", "The crystal lies 30 meV per atom above another structure of this formula, one from our own calculations in space group P4/mmm."]}, "run_times": {"this_property": ["r²SCAN relaxation in a fixed cell, 8 runs (8 atoms, 784 k-points, spin-polarised): from 16 s (1 step) to 29 s (2 steps) on 16 vCPUs (Intel Xeon), summing to 2.9 min."]}}